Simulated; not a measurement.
{"material": "amorphous SiO₂/largely crystalline HfO₂ with an oxide layer of 75% Gd and 25% Li", "family": "dipole layers between amorphous silica and largely crystalline hafnia", "design": {"dopant": "Gd", "codopant": "Li", "share": 25}, "added_cations_1e14_per_cm2": {"Gd": 5.44, "Li": 1.81}, "method": "Learned potentials made this structure. NEP89 quenched the two films, and PET-MAD relaxed them, and then, with every mass set to 25 u, melted the middle of the stack at 5000 K, held it at 3200 K for 4.5 ps, cooled it to 1400 K in 9 ps and then to 100 K, and relaxed it. r²SCAN in VASP at 420 eV (PAW, Γ point, dipole correction) then relaxed it for up to 12 steps, towards 0.12 eV/Å. Atoms tagged 0 stayed where the potentials put them, and those tagged 2 moved as one body. A threshold shift is the vacuum step of a blank, which is the same stack with a layer of HfO₂, less this stack's. The learned potential is poor for open 4f shells, so it melted Y in place of Gd, and only the DFT relaxation tells the two apart. There Gd is trivalent, with its 4f electrons held in the core, so their levels are left out of the gap. Our DFT code has no PAW file of Eu, Gd or Yb with 4f in the core, so VASP calculated these cells. The undoped ones are our DFT code's.", "check_against_measurements": "This method missed its check: for six elements, differences between mean shifts were 0.32 V off, where 0.25 was allowed and predicting no change gives 0.44. That supports a large change's direction, and not its size. The other quantities are unchecked. Measured with Gd alone, in other stacks: about −0.35 V from a cap of unknown dose, though +0.11 V without the gate's silicon overlayer (Caraveo-Frescas et al., Applied Physics Letters, 2012). No measured shift was compared for Li.", "limits": "There is no silicon channel, gate metal or fixed charge, and the layer was put at the interface by hand. The potentials have no explicit long-range electrostatics. PET-MAD's energies favour large dipoles more than r²SCAN's do, so it probably exaggerates differences between layers. The slab's free faces can set its gap. The melt's height is fixed by an assumed volume for each oxide, which the added thickness mostly repeats.", "note": "This is one small glass. Its step scatters from glass to glass by 0.6 to 1.2 V, depending on the layer, so only the mean of many is a prediction. A state's shares are of its weight inside VASP's PAW spheres, and another division would give other shares.", "zero_of_the_shifts": "The blank only adds HfO₂ to HfO₂, which should shift nothing, yet its vacuum step lies 0.26 ± 0.05 V from that of the stack with no layer, for an unknown cause. So the zero of these shifts is unsure by about that much, and those from the blank were mostly more negative than the measured ones.", "threshold_shift_of_all_cells_V": {"mean": -0.629, "standard_error": 0.085, "cells": 126, "mean_from_the_stack_with_no_layer": -0.366}, "r2SCAN": {"vacuum_step_hafnia_less_silica_eV": 1.137, "slab_gap_eV": 2.926, "highest_filled_state_shares": {"O": 0.92, "Si": 0.0, "Hf": 0.07, "Gd": 0.0, "Li": 0.0}, "lowest_empty_state_shares": {"O": 0.55, "Si": 0.32, "Hf": 0.01, "Gd": 0.1, "Li": 0.02}, "threshold_shift_V": -3.061, "largest_force_left_eV_per_angstrom": 0.133, "dopants": {"Gd": {"effective_coordination_number": 4.74, "oxygen_bond_angstrom": 2.228, "share_of_its_oxygens_on_Si": 0.54, "share_of_its_oxygens_on_Hf": 0.46}, "Li": {"effective_coordination_number": 2.99, "oxygen_bond_angstrom": 2.006, "share_of_its_oxygens_on_Si": 0.5, "share_of_its_oxygens_on_Hf": 0.5}}, "Si_O_Si_bridges": 40, "oxygens_on_one_Si": 16, "O_O_bonds": 0}, "structure_from_the_learned_potentials": {"cell_angstrom": [10.5, 10.5, 29.0], "elements": "O O O O O Si O Si O O O O Si O Si O Si O Si O O O O Si O Si Si Si O Si O O O Si O Si Si O Si Si O O Si O O Si O Si O O O O O O O Si Si O O O O Si O O O O O O Si O O Si O O O O Hf O Hf Hf Hf Hf O O O O O O O Hf O O O O O O Hf O Hf Hf O O O O O O Hf O O O O Hf O Hf O O O Hf O Hf O O O O Hf O O O O O Hf Hf Hf O O Hf Hf O O Hf O Hf Hf Hf O O O O Gd Li O O Gd Gd Gd O O Gd Li O Gd O", "tags": "111010001010100110011111111010010001111111010010001100111010000001000010112111222221212221211121221211112122112121212222221122122212111112112112111111111111111111", "positions_angstrom": [[7.344, 9.736, 8.231], [2.128, 7.429, 9.745], [5.729, 1.85, 12.695], [7.817, 4.798, 8.177], [0.728, 2.647, 13.119], [1.522, 1.25, 6.426], [5.402, 3.393, 7.92], [4.64, 0.647, 6.557], [6.829, 7.423, 14.784], [2.52, 8.545, 5.606], [3.999, 4.423, 9.982], [1.077, 5.396, 6.906], [5.979, 10.181, 9.081], [9.558, 6.74, 8.138], [8.636, 4.002, 7.02], [9.432, 0.822, 9.056], [0.945, 6.558, 10.575], [3.071, 0.876, 6.312], [10.462, 2.067, 8.779], [4.483, 6.265, 11.857], [10.116, 5.641, 10.106], [7.483, 6.523, 9.943], [6.16, 9.129, 12.872], [9.888, 2.172, 14.032], [9.224, 1.671, 12.446], [9.316, 8.361, 11.861], [2.519, 10.392, 11.478], [1.106, 8.886, 6.323], [10.163, 0.927, 14.992], [4.436, 5.568, 5.924], [0.708, 10.421, 5.863], [0.317, 2.6, 10.28], [4.964, 9.688, 5.923], [10.241, 6.297, 6.718], [1.336, 2.779, 5.82], [5.941, 8.684, 14.422], [3.529, 5.054, 11.457], [2.875, 9.187, 12.388], [7.426, 9.597, 16.731], [8.322, 10.271, 9.432], [1.942, 5.521, 11.404], [3.75, 2.06, 14.401], [2.011, 4.146, 6.452], [8.739, 9.14, 10.502], [1.316, 8.785, 7.95], [4.153, 4.334, 8.404], [0.96, 0.423, 11.544], [5.995, 3.208, 6.395], [0.04, 7.7, 5.94], [4.352, 5.691, 7.545], [8.914, 3.256, 14.674], [8.414, 7.118, 12.455], [7.597, 3.036, 6.29], [9.241, 5.176, 6.051], [2.789, 10.099, 9.814], [0.252, 1.861, 11.755], [4.177, 2.247, 12.84], [9.753, 3.099, 7.761], [5.348, 9.054, 9.972], [5.626, 4.54, 5.53], [3.855, 8.33, 7.845], [4.02, 8.399, 6.215], [4.667, 7.1, 5.479], [5.421, 1.825, 5.791], [1.115, 1.322, 7.971], [7.006, 0.575, 10.159], [2.792, 3.655, 7.806], [5.012, 0.698, 8.141], [2.661, 8.774, 8.867], [3.067, 4.83, 5.41], [6.457, 9.998, 15.394], [8.626, 5.834, 9.106], [9.062, 6.043, 15.844], [4.141, 8.085, 18.384], [2.185, 2.074, 23.588], [4.414, 8.633, 14.846], [3.896, 9.806, 19.46], [2.168, 3.169, 19.76], [7.435, 8.472, 23.161], [2.183, 5.886, 22.066], [0.435, 8.473, 23.164], [0.435, 3.222, 23.163], [7.435, 6.999, 21.773], [9.326, 0.441, 19.931], [0.434, 9.724, 21.579], [8.766, 8.9, 16.064], [0.435, 1.75, 21.774], [5.686, 7.327, 23.587], [0.435, 4.473, 21.581], [8.853, 7.49, 14.49], [9.183, 9.766, 23.534], [0.254, 0.252, 17.754], [2.32, 5.685, 19.863], [4.047, 5.65, 17.749], [9.184, 2.074, 23.587], [7.882, 3.172, 17.622], [3.935, 8.472, 23.164], [7.434, 1.749, 21.773], [5.675, 6.804, 18.144], [5.684, 5.885, 22.065], [5.792, 5.937, 19.882], [3.692, 0.272, 17.678], [7.484, 5.721, 17.826], [0.297, 7.759, 11.529], [2.184, 7.325, 23.59], [9.104, 3.107, 19.848], [5.684, 0.636, 22.063], [9.184, 7.325, 23.589], [9.222, 5.655, 19.784], [2.018, 8.358, 19.682], [3.932, 4.472, 21.582], [0.322, 9.479, 19.445], [7.434, 9.723, 21.577], [2.283, 6.979, 18.305], [3.933, 9.722, 21.58], [2.151, 0.389, 19.913], [2.182, 9.767, 23.538], [2.184, 0.637, 22.064], [0.435, 7.0, 21.774], [9.185, 0.637, 22.062], [5.684, 2.076, 23.588], [5.684, 4.517, 23.54], [0.595, 5.674, 18.016], [5.696, 3.356, 19.486], [7.434, 3.221, 23.164], [3.935, 1.75, 21.774], [9.026, 9.417, 13.051], [3.934, 6.998, 21.777], [7.432, 4.472, 21.58], [2.182, 4.516, 23.54], [7.437, 4.264, 19.454], [9.185, 5.886, 22.064], [7.851, 4.37, 16.042], [0.275, 8.059, 14.625], [5.585, 0.132, 19.953], [0.298, 9.686, 15.938], [3.898, 4.164, 19.317], [9.184, 4.515, 23.537], [0.238, 2.908, 17.906], [9.176, 1.693, 18.35], [5.685, 9.767, 23.537], [0.418, 4.229, 19.486], [9.416, 6.784, 18.006], [3.935, 3.221, 23.165], [3.396, 1.298, 11.651], [0.674, 8.158, 17.462], [2.14, 9.819, 15.359], [6.729, 8.481, 17.65], [2.439, 7.832, 14.113], [3.518, 1.409, 9.522], [6.038, 4.528, 15.524], [3.739, 3.791, 12.475], [6.16, 7.447, 11.296], [7.292, 0.467, 12.459], [4.054, 0.199, 15.629], [2.82, 6.052, 15.163], [9.236, 8.307, 19.215], [3.907, 4.339, 15.676], [7.412, 9.89, 19.704], [7.807, 0.407, 17.521], [2.074, 1.722, 18.156], [3.52, 3.181, 17.497]]}, "structure_after_r2SCAN": {"cell_angstrom": [10.5, 10.5, 29.0], "elements": "O O O O O Si O Si O O O O Si O Si O Si O Si O O O O Si O Si Si Si O Si O O O Si O Si Si O Si Si O O Si O O Si O Si O O O O O O O Si Si O O O O Si O O O O O O Si O O Si O O O O Hf O Hf Hf Hf Hf O O O O O O O Hf O O O O O O Hf O Hf Hf O O O O O O Hf O O O O Hf O Hf O O O Hf O Hf O O O O Hf O O O O O Hf Hf Hf O O Hf Hf O O Hf O Hf Hf Hf O O O O Gd Li O O Gd Gd Gd O O Gd Li O Gd O", "tags": "111010001010100110011111111010010001111111010010001100111010000001000010112111222221212221211121221211112122112121212222221122122212111112112112111111111111111111", "positions_angstrom": [[7.344, 9.822, 8.154], [2.137, 7.415, 9.716], [5.612, 2.041, 12.51], [7.817, 4.798, 8.177], [0.564, 2.731, 13.076], [1.522, 1.25, 6.426], [5.402, 3.393, 7.92], [4.64, 0.647, 6.557], [6.567, 7.429, 14.115], [2.52, 8.545, 5.606], [4.002, 4.48, 9.971], [1.077, 5.396, 6.906], [5.993, 10.152, 9.07], [9.558, 6.74, 8.138], [8.636, 4.002, 7.02], [9.397, 0.888, 9.089], [0.922, 6.567, 10.52], [3.071, 0.876, 6.312], [10.462, 2.067, 8.779], [4.319, 6.406, 11.803], [10.072, 5.663, 10.099], [7.425, 6.514, 9.854], [5.838, 9.32, 12.548], [9.623, 2.282, 13.829], [9.112, 1.798, 12.19], [9.331, 8.376, 11.634], [2.482, 10.563, 11.347], [1.106, 8.886, 6.323], [9.701, 0.952, 14.707], [4.436, 5.568, 5.924], [0.708, 10.421, 5.863], [0.366, 2.699, 10.216], [4.964, 9.688, 5.923], [10.241, 6.297, 6.718], [1.336, 2.779, 5.82], [5.627, 8.713, 14.039], [3.459, 5.139, 11.404], [2.938, 9.449, 12.313], [7.111, 9.623, 16.342], [8.352, 10.239, 9.387], [1.862, 5.494, 11.321], [3.499, 2.042, 14.127], [2.011, 4.146, 6.452], [8.981, 8.966, 10.131], [1.316, 8.785, 7.95], [4.153, 4.334, 8.404], [0.907, 0.519, 11.473], [5.995, 3.208, 6.395], [0.04, 7.7, 5.94], [4.352, 5.691, 7.545], [8.565, 3.337, 14.37], [8.452, 7.104, 12.182], [7.597, 3.036, 6.29], [9.241, 5.176, 6.051], [2.743, 10.151, 9.724], [0.185, 1.954, 11.671], [4.057, 2.353, 12.647], [9.753, 3.099, 7.761], [5.292, 8.975, 9.821], [5.626, 4.54, 5.53], [3.855, 8.33, 7.845], [4.02, 8.399, 6.215], [4.667, 7.1, 5.479], [5.421, 1.825, 5.791], [1.115, 1.322, 7.971], [7.036, 0.395, 10.236], [2.792, 3.655, 7.806], [5.012, 0.698, 8.141], [2.661, 8.774, 8.867], [3.067, 4.83, 5.41], [6.234, 10.045, 14.94], [8.626, 5.834, 9.106], [8.731, 6.04, 15.546], [3.775, 8.136, 18.044], [1.779, 2.176, 23.168], [4.167, 8.542, 14.633], [3.492, 9.864, 19.088], [1.751, 3.272, 19.342], [7.029, 8.574, 22.741], [1.777, 5.988, 21.646], [0.028, 8.575, 22.743], [0.029, 3.324, 22.743], [7.029, 7.101, 21.353], [8.938, 0.539, 19.521], [0.028, 9.826, 21.158], [8.44, 8.907, 15.678], [0.029, 1.853, 21.353], [5.28, 7.429, 23.167], [0.029, 4.576, 21.16], [8.613, 7.442, 14.205], [8.776, 9.868, 23.114], [-0.147, 0.312, 17.359], [1.952, 5.78, 19.463], [3.653, 5.721, 17.342], [8.778, 2.176, 23.167], [7.422, 3.188, 17.244], [3.529, 8.574, 22.744], [7.028, 1.851, 21.353], [5.256, 6.85, 17.739], [5.278, 5.988, 21.645], [5.387, 6.008, 19.472], [3.284, 0.292, 17.312], [7.082, 5.761, 17.437], [0.371, 7.78, 11.509], [1.778, 7.427, 23.169], [8.705, 3.195, 19.434], [5.277, 0.738, 21.642], [8.778, 7.427, 23.168], [8.803, 5.738, 19.388], [1.614, 8.448, 19.261], [3.526, 4.574, 21.162], [-0.064, 9.582, 19.076], [7.028, 9.825, 21.157], [1.905, 7.054, 17.916], [3.526, 9.824, 21.16], [1.742, 0.473, 19.508], [1.776, 9.869, 23.117], [1.778, 0.739, 21.644], [0.029, 7.102, 21.354], [8.778, 0.739, 21.642], [5.278, 2.178, 23.168], [5.278, 4.62, 23.119], [0.207, 5.763, 17.667], [5.282, 3.445, 19.104], [7.028, 3.323, 22.743], [3.528, 1.852, 21.354], [8.844, 9.498, 12.671], [3.528, 7.1, 21.357], [7.026, 4.575, 21.16], [1.775, 4.619, 23.12], [7.014, 4.324, 19.083], [8.779, 5.988, 21.644], [7.448, 4.425, 15.731], [-0.038, 8.085, 14.275], [5.175, 0.213, 19.521], [-0.026, 9.688, 15.624], [3.495, 4.264, 18.944], [8.778, 4.617, 23.116], [-0.194, 3.004, 17.48], [8.779, 1.777, 17.953], [5.279, 9.869, 23.116], [0.004, 4.296, 19.095], [9.019, 6.833, 17.666], [3.528, 3.323, 22.744], [3.3, 1.514, 11.378], [0.318, 8.209, 17.044], [1.783, 9.862, 14.979], [6.318, 8.477, 17.118], [2.126, 7.857, 13.729], [3.489, 1.453, 9.356], [5.688, 4.629, 15.104], [3.634, 3.928, 12.463], [6.127, 7.442, 11.26], [7.177, 0.59, 12.671], [3.744, 0.172, 15.302], [2.388, 6.101, 14.841], [8.849, 8.423, 18.758], [3.529, 4.374, 15.284], [7.0, 10.03, 19.299], [7.447, 0.429, 17.141], [1.686, 1.808, 17.729], [3.191, 3.253, 17.132]]}, "run_times": ["melt and quench of 2 cells with the learned potential PET-MAD, 64 runs (162 atoms): 2,185 to 7,418 s each on 4 vCPUs (AMD EPYC, Intel Xeon).", "r²SCAN relaxation in VASP, 126 runs (162 atoms): 1,263 to 5,955 s each on 16 vCPUs (AMD EPYC, Intel Xeon).", "HSE06 single point in VASP, 4 runs (162 atoms): 1,555 to 2,656 s each on 16 vCPUs (AMD EPYC)."]}